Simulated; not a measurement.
{"formula": "(VO)2(SeO3)2·5H2O", "space_group": "C2/c", "property": "electric field gradients and quadrupole couplings", "method": {"name": "r²SCAN+U+rVV10 (U = 1 eV on V)", "program": "dft", "known_error": "In our tests on 74 crystals, none a known magnet or with a U, 83 quadrupole couplings lay typically 10% from the measured ones, but small ones can be far off, and in four salts with nearly degenerate d orbitals Fe's Mössbauer splittings were mostly 1.6 to 3 times too large."}, "notes": ["The gradients are for atoms at rest. Vzz is the tensor's principal value of largest size. A coupling is the size of eQVzz/h, for the isotope's tabulated quadrupole moment Q (Stone, IAEA, INDC(NDS)-0833, 2021). A site's number counts its element's sites in the structure's order.", "The gradients are those of the magnetic state, whose order, uneven filling of the orbitals or slight distortion can give a site a gradient or an asymmetry that the structure's symmetry forbids. Where it makes a site's atoms differ, the largest is given. An NQR line leaves out the hyperfine field of that order, which would split it.", "Our tests had no ²H. Where water or a CH₃, NH₃ or NH₄ group turns, a measured coupling is an average, and can be far smaller.", "The remaining notes are on the crystal's structure and ground state.", "r²SCAN+U+rVV10 can choose the wrong magnetic order, or give one to a crystal that really has none.", "A U can give moments to a compound with one d electron that really has none, as it does the metal SrVO₃, and VO₂, whose ions really pair."], "caution": "The crystal's structure or ground state is in some doubt; see the notes after the results.", "values": {"sites": {"V": {"Vzz_1e21_V_per_m2": 3.96, "asymmetry": 0.55, "Vzz_axis": "towards a neighbouring O", "isotope": "51V", "quadrupole_coupling_size_MHz": 4.98, "highest_NQR_line_MHz": 1.03}, "H1": {"Vzz_1e21_V_per_m2": 2.77, "asymmetry": 0.18, "isotope": "2H", "quadrupole_coupling_size_MHz": 0.191, "highest_NQR_line_MHz": 0.152}, "H2": {"Vzz_1e21_V_per_m2": 3.17, "asymmetry": 0.14, "isotope": "2H", "quadrupole_coupling_size_MHz": 0.219, "highest_NQR_line_MHz": 0.172}, "H3": {"Vzz_1e21_V_per_m2": 3.47, "asymmetry": 0.12, "isotope": "2H", "quadrupole_coupling_size_MHz": 0.24, "highest_NQR_line_MHz": 0.187}, "H4": {"Vzz_1e21_V_per_m2": 3.68, "asymmetry": 0.13, "isotope": "2H", "quadrupole_coupling_size_MHz": 0.254, "highest_NQR_line_MHz": 0.199}, "H5": {"Vzz_1e21_V_per_m2": 3.42, "asymmetry": 0.14, "isotope": "2H", "quadrupole_coupling_size_MHz": 0.236, "highest_NQR_line_MHz": 0.185}, "Se": {"Vzz_1e21_V_per_m2": -35.0, "asymmetry": 0.11}, "O1": {"Vzz_1e21_V_per_m2": -12.8, "asymmetry": 0.79, "isotope": "17O", "quadrupole_coupling_size_MHz": 7.91, "highest_NQR_line_MHz": 2.16}, "O2": {"Vzz_1e21_V_per_m2": -13.3, "asymmetry": 0.54, "isotope": "17O", "quadrupole_coupling_size_MHz": 8.22, "highest_NQR_line_MHz": 2.35}, "O3": {"Vzz_1e21_V_per_m2": -2.26, "asymmetry": 0.8, "isotope": "17O", "quadrupole_coupling_size_MHz": 1.4, "highest_NQR_line_MHz": 0.382}, "O4": {"Vzz_1e21_V_per_m2": 13.5, "asymmetry": 0.35, "isotope": "17O", "quadrupole_coupling_size_MHz": 8.35, "highest_NQR_line_MHz": 2.45}, "O5": {"Vzz_1e21_V_per_m2": 14.4, "asymmetry": 0.22, "isotope": "17O", "quadrupole_coupling_size_MHz": 8.9, "highest_NQR_line_MHz": 2.65}, "O6": {"Vzz_1e21_V_per_m2": -14.2, "asymmetry": 0.7, "isotope": "17O", "quadrupole_coupling_size_MHz": 8.78, "highest_NQR_line_MHz": 2.44}, "O7": {"Vzz_1e21_V_per_m2": 13.0, "asymmetry": 0.32, "isotope": "17O", "quadrupole_coupling_size_MHz": 8.04, "highest_NQR_line_MHz": 2.36}}}, "structure": {"cell": {"a": 18.486, "b": 6.236, "c": 10.374, "beta": 115.77}, "sites": [["V", "8f", 0.1359, 0.1972, 0.1031], ["H", "8f", 0.0157, 0.3369, 0.8765], ["H", "8f", 0.0285, 0.1891, 0.5536], ["H", "8f", 0.0453, 0.3926, 0.2631], ["H", "8f", 0.1357, 0.0177, 0.8495], ["H", "8f", 0.1882, 0.2261, 0.8767], ["Se", "8f", 0.2004, 0.2912, 0.6093], ["O", "4e", 0, 0.4862, 0.25], ["O", "8f", 0.0232, 0.2138, 0.9423], ["O", "8f", 0.1177, 0.232, 0.2413], ["O", "8f", 0.1239, 0.1205, 0.5924], ["O", "8f", 0.1435, 0.4895, 0.0422], ["O", "8f", 0.1652, 0.1253, 0.9214], ["O", "8f", 0.2442, 0.342, 0.7907]], "relaxed_in": "r²SCAN+U+rVV10 (U = 1 eV on V)", "starting_structure": "a measured one from the Crystallography Open Database"}, "ground_state": {"method": "r²SCAN+U+rVV10", "program": "dft", "energy_above_hull_meV_per_atom": 0, "magnetic_order": "antiferromagnetic"}, "notes_on_the_results": {"notes": ["By Löwdin's projections, V's d orbitals hold 3.19 electrons, and dxy + dx²−y² − (dxz + dyz)/2 − dz² is +0.36, with z along the axis of Vzz. These counts move charge from anions to cations, so they compare only between sites with like neighbours, and to about 0.03 electron. A positive imbalance makes Vzz more positive, but uneven p orbitals, which aren't counted, often outweigh it.", "The remaining notes are on the crystal's structure and ground state.", "The electrons with a U may settle in several states, and this is the lowest that a search found in this cell."]}, "run_times": {"this_property": ["r²SCAN+U+rVV10 single point with electric field gradients (54 atoms, 72 k-points, spin-polarised): 1.8 min on 16 vCPUs (AMD EPYC).", "r²SCAN+U+rVV10 single point (54 atoms, 72 k-points, spin-polarised): 2.1 min on 16 vCPUs (AMD EPYC).", "Together these used 62 vCPU-minutes."]}}